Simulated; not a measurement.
{"series": "the reactions of one N vacancy (at N97, a vacancy of N) in a stack of Al₀.₂₅Ga₀.₇₅N on GaN(0001), by the reagent", "what_changes": "the reagent", "about": "These values are gathered from the members' own records, and the series may have further members that aren't given here. A pair of members is compared in the methods that have both. The methods disagree on it if two put it in opposite orders, each by more than any stated margin, and it's otherwise too close to tell if one is within that margin. Signs are counted likewise. A percentage is null where the mean size is within the margin. Agreement between methods doesn't show that they're right.", "quantities": [{"quantity": "the barrier from the start, in eV", "methods_and_checks": ["Plane-wave PAW DFT, with waves that fade out about a cutoff of 510 eV and end at 561, the one k-point (¼, ¼, ¼) and 0.01 eV of Gaussian smearing. A learned potential proposed each route, and r²SCAN and HSE06 each relaxed its ends and its elastic band, unless a member's note says otherwise. The other hybrids are single points on HSE06's path, and the other functionals on r²SCAN's. Each member has its own lowest route, so the partner atoms can differ, as well as what the series changes. A route has a start and an end. Each is this route's own local minimum, with the reactants or the products side by side, and their lowest form can lie well under it. Against 10 measured activation energies of H₂'s reaction with dangling bonds and of the H's loss, with zero-point terms, HSE06 was 0.35 eV off on average (16% of their size). That missed our marks, but beat predicting no change between like cases. The others' mean misses were: HISS 0.36 eV (17%), r²SCAN 0.39 eV (18%). At the Si and Ge of a channel, its barriers counted from H₂ in the gas were on average 0.33 eV too low (21%), and its energies to free an H atom 0.48 eV too high (18%). Some of the measured barriers count from H₂ dissolved in the oxide, which could move that first error by 0.1 eV (6%) either way. Those are all in Si, SiGe, SiC or SiO₂, and no other material's, passivant's or step's energy was checked."], "members": [{"member": "H that leaves", "note": "The step is H in the N vacancy → the vacancy + H on a nearby anion, in a cell of charge +2. In r²SCAN another route's end, with the products placed otherwise, lies 0.58 eV under this one's, so the barrier from there is that much higher.", "HSE06": 2.4, "HISS": 2.67, "r²SCAN": 2.31}, {"member": "H₂", "note": "The step is the N vacancy + H₂ → 2 H on its cations, in a cell of charge +1. The two paths differ in whether Ga81–H321 changes, so some of the functionals' spread may come from that.", "HSE06": 0.18, "HISS": 0.18, "r²SCAN": 0.12}], "agreement": {"margin": 0.05, "all methods": {"on_each_member's_sign": {"agree": 2, "disagree": 0}, "on_each_pair's_order": {"agree": 1, "disagree": 0}}, "HISS against HSE06": {"on_each_member's_sign": {"agree": 2, "disagree": 0}, "on_each_pair's_order": {"agree": 1, "disagree": 0}, "mean_difference": 0.135, "mean_absolute_difference_as_percent_of_the_mean_size": 10.5, "mean_absolute_difference_in_changes_between_members_as_percent_of_their_mean_size": 12.2}, "r²SCAN against HSE06": {"on_each_member's_sign": {"agree": 2, "disagree": 0}, "on_each_pair's_order": {"agree": 1, "disagree": 0}, "mean_difference": -0.075, "mean_absolute_difference_as_percent_of_the_mean_size": 5.8, "mean_absolute_difference_in_changes_between_members_as_percent_of_their_mean_size": 1.4}}}, {"quantity": "the reverse barrier, in eV", "methods_and_checks": ["Plane-wave PAW DFT, with waves that fade out about a cutoff of 510 eV and end at 561, the one k-point (¼, ¼, ¼) and 0.01 eV of Gaussian smearing. A learned potential proposed each route, and r²SCAN and HSE06 each relaxed its ends and its elastic band, unless a member's note says otherwise. The other hybrids are single points on HSE06's path, and the other functionals on r²SCAN's. Each member has its own lowest route, so the partner atoms can differ, as well as what the series changes. A route has a start and an end. Each is this route's own local minimum, with the reactants or the products side by side, and their lowest form can lie well under it. Against 10 measured activation energies of H₂'s reaction with dangling bonds and of the H's loss, with zero-point terms, HSE06 was 0.35 eV off on average (16% of their size). That missed our marks, but beat predicting no change between like cases. The others' mean misses were: HISS 0.36 eV (17%), r²SCAN 0.39 eV (18%). At the Si and Ge of a channel, its barriers counted from H₂ in the gas were on average 0.33 eV too low (21%), and its energies to free an H atom 0.48 eV too high (18%). Some of the measured barriers count from H₂ dissolved in the oxide, which could move that first error by 0.1 eV (6%) either way. Those are all in Si, SiGe, SiC or SiO₂, and no other material's, passivant's or step's energy was checked."], "members": [{"member": "H that leaves", "note": "The step is H in the N vacancy → the vacancy + H on a nearby anion, in a cell of charge +2. In r²SCAN another route's end, with the products placed otherwise, lies 0.58 eV under this one's, so the barrier from there is that much higher.", "HSE06": 0.91, "HISS": 0.99, "r²SCAN": 0.77}, {"member": "H₂", "note": "The step is the N vacancy + H₂ → 2 H on its cations, in a cell of charge +1. The two paths differ in whether Ga81–H321 changes, so some of the functionals' spread may come from that.", "HSE06": 1.92, "HISS": 2.16, "r²SCAN": 1.92}], "agreement": {"margin": 0.05, "all methods": {"on_each_member's_sign": {"agree": 2, "disagree": 0}, "on_each_pair's_order": {"agree": 1, "disagree": 0}}, "HISS against HSE06": {"on_each_member's_sign": {"agree": 2, "disagree": 0}, "on_each_pair's_order": {"agree": 1, "disagree": 0}, "mean_difference": 0.16, "mean_absolute_difference_as_percent_of_the_mean_size": 11.3, "mean_absolute_difference_in_changes_between_members_as_percent_of_their_mean_size": 15.8}, "r²SCAN against HSE06": {"on_each_member's_sign": {"agree": 2, "disagree": 0}, "on_each_pair's_order": {"agree": 1, "disagree": 0}, "mean_difference": -0.07, "mean_absolute_difference_as_percent_of_the_mean_size": 4.9, "mean_absolute_difference_in_changes_between_members_as_percent_of_their_mean_size": 13.9}}}, {"quantity": "the reaction energy, in eV", "methods_and_checks": ["Plane-wave PAW DFT, with waves that fade out about a cutoff of 510 eV and end at 561, the one k-point (¼, ¼, ¼) and 0.01 eV of Gaussian smearing. A learned potential proposed each route, and r²SCAN and HSE06 each relaxed its ends and its elastic band, unless a member's note says otherwise. The other hybrids are single points on HSE06's path, and the other functionals on r²SCAN's. Each member has its own lowest route, so the partner atoms can differ, as well as what the series changes. A route has a start and an end. Each is this route's own local minimum, with the reactants or the products side by side, and their lowest form can lie well under it. Against 10 measured activation energies of H₂'s reaction with dangling bonds and of the H's loss, with zero-point terms, HSE06 was 0.35 eV off on average (16% of their size). That missed our marks, but beat predicting no change between like cases. The others' mean misses were: HISS 0.36 eV (17%), r²SCAN 0.39 eV (18%). At the Si and Ge of a channel, its barriers counted from H₂ in the gas were on average 0.33 eV too low (21%), and its energies to free an H atom 0.48 eV too high (18%). Some of the measured barriers count from H₂ dissolved in the oxide, which could move that first error by 0.1 eV (6%) either way. Those are all in Si, SiGe, SiC or SiO₂, and no other material's, passivant's or step's energy was checked."], "members": [{"member": "H that leaves", "note": "The step is H in the N vacancy → the vacancy + H on a nearby anion, in a cell of charge +2. In r²SCAN another route's end, with the products placed otherwise, lies 0.58 eV under this one's, so the barrier from there is that much higher.", "HSE06": 1.49, "HISS": 1.68, "r²SCAN": 1.53}, {"member": "H₂", "note": "The step is the N vacancy + H₂ → 2 H on its cations, in a cell of charge +1. The two paths differ in whether Ga81–H321 changes, so some of the functionals' spread may come from that.", "HSE06": -1.74, "HISS": -1.98, "r²SCAN": -1.8}], "agreement": {"margin": 0.05, "all methods": {"on_each_member's_sign": {"agree": 2, "disagree": 0}, "on_each_pair's_order": {"agree": 1, "disagree": 0}}, "HISS against HSE06": {"on_each_member's_sign": {"agree": 2, "disagree": 0}, "on_each_pair's_order": {"agree": 1, "disagree": 0}, "mean_difference": -0.025, "mean_absolute_difference_as_percent_of_the_mean_size": 13.3, "mean_absolute_difference_in_changes_between_members_as_percent_of_their_mean_size": 13.3}, "r²SCAN against HSE06": {"on_each_member's_sign": {"agree": 2, "disagree": 0}, "on_each_pair's_order": {"agree": 1, "disagree": 0}, "mean_difference": -0.01, "mean_absolute_difference_as_percent_of_the_mean_size": 3.1, "mean_absolute_difference_in_changes_between_members_as_percent_of_their_mean_size": 3.1}}}]}